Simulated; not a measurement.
{"formula": "Ni3S2", "space_group": "P-42_1m", "property": "magnetic ground state among collinear orders", "method": {"name": "r²SCAN", "program": "dft", "known_error": "On metals of V to Ni other than oxides and halides in our tests, it told rightly whether a magnet has a net moment or is an antiferromagnet in 82 of 96, made strong magnets' net moments 14% too large on average, and gave moments to 13 of 22 that have no magnetic order. Its competing phases and elements may have used any of our builds. Put on one zero, their energies agreed within 0.13 meV per atom in nine of ten, but about one magnetic run in fifty ended in another state."}, "notes": ["The moments are spins alone, and a site's is that within a sphere whose radius is about 0.4 of its atom's shortest bond.", "A label such as Ni1 counts that element's sites, in the structure's order.", "Moments that are too large can reverse the polarisation's sign, as they do in iron.", "In our tests r²SCAN made most magnetic metals' net moments too large, a few by over half. A weak moment can be several times too large, and even a large one may not be real."], "caution": "Some of these results are doubtful; see the notes after them.", "structure": {"cell": {"a": 5.998, "c": 3.707}, "sites": [["Ni", "2a", 0, 0, 0], ["Ni", "4e", 0.1445, 0.6445, 0.2509], ["S", "4e", 0.2837, 0.7837, 0.753]], "relaxed_in": "r²SCAN", "starting_structure": "a calculated one from the Open Quantum Materials Database"}, "values": {"magnetic_order": "ferromagnetic", "kind_of_order_is_decided_in_this_method": false, "net_moment_μB_per_formula_unit": 0.29, "magnetisation_T": 0.051, "site_moments_μB": {"Ni1": 0.19, "Ni2": 0.04}, "spin_polarisation_at_fermi_level_percent": -8, "list_of_orders": [{"order": "parallel spins", "energy_meV_per_magnetic_atom": 0}, {"order": "no moments", "energy_meV_per_magnetic_atom": 0.5}]}, "ground_state": {"method": "r²SCAN", "program": "dft", "energy_above_hull_meV_per_atom": 40}, "notes_on_the_results": {"notes": ["By their coarse meshes of k-points, the list's energies can be several meV off.", "The polarisation is averaged over about 0.1 eV, and is negative since it favours the minority spin.", "The crystal lies 40 meV per atom above another structure of this formula, a measured one (COD 9000564) in space group R32.", "The magnetic order is undecided, since the lowest states are too close to rank with confidence. The values are for one of them. DFT often gives a metal weak moments that the real one lacks, so this one's may not be real.", "This is the lowest state found from 13 collinear starts. The list's distances and energies, per magnetic atom, are from rougher runs with fewer k-points, on the structure relaxed from parallel spins. With the full k-points, and relaxed only where that promised a gain, the best other state lies 1.1 meV per magnetic atom higher. The atoms that count as magnetic here are 1/3 of the Ni."]}}